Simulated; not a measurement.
{"formula": "K2ZrSi3O9", "space_group": "P6_3/m", "property": "point defect", "of": {"defect": "Tm on K's site"}, "method": {"name": "r²SCAN supercell at one k-point, searched from several starting structures in PBEsol, corrected for its size, and set against HSE06's band edges, with the 4f electrons of Tm held in the core, as many as Tm³⁺ has", "program": "VASP 6.6.1, with our DFT code for the band edges and the permittivity, and pydefect 0.10.1 for the correction", "known_error": "This sort of defect wasn't checked systematically, but donors' levels deeper than 0.1 eV were 0.4 eV from measured ones on average, and anion vacancies' 0.6 eV; any level at which the 4f shell of Tm gains or loses an electron is missing, and so is any charge that needs one; formation energies were 0.5 eV off for Schottky and Frenkel pairs, nearly all in halides, and a like calculation of neutral oxygen vacancies was 0.8 eV off."}, "notes": ["Charges from +2 to −2 were calculated, in a supercell of 90 atoms whose images lie 10.2 Å apart. There, at one mean-value k-point, away from Γ, VASP relaxed 20 defect structures with PBEsol, and then, with r²SCAN, the best at each charge that the defect held. A relaxation stops, often at its first step in the second functional, once it is predicted to gain under 4 meV more in the first or 8 meV in the second, and that gain is counted. One that runs out of steps may have up to 50 meV left. The size correction (after Kumagai and Oba) uses a static permittivity of 8.8 to 9.4 by axis.", "The 4f electrons of Tm are held in the core, so any band edge, level or trapping that they would bring is left out.", "The remaining notes are on the crystal's structure and ground state.", "The gap in r²SCAN is typically 20 to 30% too narrow, by our tests."], "caution": "Some of these results are doubtful; see the notes after them.", "values": {"host_band_gap_eV": 6.68, "stable_charges": [2, 1, 0], "further_charges_may_be_stable": true, "transition_levels": [{"charges": "+2/+1", "above_valence_band_eV": 5.12, "below_conduction_band_eV": 1.56}, {"charges": "+1/0", "above_valence_band_eV": 5.96, "below_conduction_band_eV": 0.72}], "formation_energy_with_fermi_level_at_valence_band_top_eV": {"+2": -5.96, "+1": -0.83, "0": 5.12}, "formation_energy_with_fermi_level_in_mid_gap_eV": 0.72, "growth_for_these_energies": {"favours_the_defect": "most", "chemical_potentials_from_elements_at_0_K_eV": {"Tm": -3.33, "K": -1.08}, "in_equilibrium_with": ["solid K₂ZrSi₂O₇ from the Materials Project", "solid ZrSi₂ from the Materials Project", "solid Tm₂Si₂O₇ from the Materials Project", "solid ZrSiO₄ from the Materials Project"]}, "unpaired_electrons_outside_4f_shells": {"+2": 0, "+1": 1, "0": 0}, "capture_of_a_carrier": {"charge_before": 1, "captures": "hole", "zero_phonon_line_eV": 5.12, "relaxation_energy_eV": 1.13, "mean_phonon_energy_meV": 63, "huang_rhys_factor": 17.9, "classical_barrier_to_nonradiative_capture_eV": 3.51, "emission_peak_if_radiative_eV": 3.99, "emission_width_at_300_K_eV": 0.69}}, "structure": {"cell": {"a": 6.927, "c": 10.242}, "sites": [["K", "4f", "1/3", "2/3", 0.0547], ["Zr", "2b", 0, 0, 0], ["Si", "6h", 0.3859, 0.1241, 0.25], ["O", "6h", 0.4841, 0.3949, 0.25], ["O", "12i", 0.0161, 0.7611, 0.6167]], "relaxed_in": "r²SCAN", "starting_structure": "a measured one from the Crystallography Open Database"}, "ground_state": {"method": "r²SCAN", "program": "our DFT code", "energy_above_hull_meV_per_atom": 0, "magnetic_order": "none"}, "notes_on_the_results": {"notes": ["Aligned by the mean electrostatic potential, HSE06's valence-band top lies 0.81 eV below r²SCAN's, and its conduction-band bottom 0.24 eV above r²SCAN's, whose gap is 5.63 eV with the supercell's settings. Unless it is said below, a deep level stays put while those edges move, so its depth changes by that edge's shift.", "At a charge of +2, it has 6 O at 2.32 to 2.41 Å, where K had 9 O at 2.81 to 3.26 Å (of which 3 O are now 3.82 Å away), and lies 0.3 Å off the site, and 6 O atoms have moved 0.5 to 0.7 Å towards the defect's site. At a charge of +1, with one unpaired electron and 74% of the atoms' spin on one Tm, it has 6 O at 2.47 to 2.51 Å, where K had 9 O at 2.81 to 3.26 Å (of which 3 O are now 3.78 Å away). At a charge of 0, it has 6 O at 2.31 to 3.39 Å, where K had 9 O at 2.81 to 3.26 Å (of which 3 O are now 3.35 Å away), and lies 0.3 Å off the site. At a charge of −1, with one unpaired electron and 87% of the atoms' spin on three Zr, it has 6 O at 2.28 to 3.42 Å, where K had 9 O at 2.81 to 3.26 Å (of which 3 O are now 3.36 Å away), and lies 0.4 Å off the site.", "At a charge of +1 the defect can capture a hole from the valence-band top, which frees 5.12 eV. The atoms then move, by 2.8 amu^½ Å in mass-weighted distance, and give 1.13 eV to phonons, so the emission peaks at 3.99 eV. Of that relaxation, 0.48 eV is the correction for the cell's size, mostly for the ions' polarisation beyond it. The motion and its forces are only those within the cell. By the forces that set off that motion, the phonons' mean energy is 63 meV, and so the Huang–Rhys factor is 18. That makes the band 0.63 eV wide at half its height in the cold, and 0.69 eV at 300 K. The two states' parabolas cross 3.5 eV up, which is the classical barrier to capture without light. Any error in HSE06's gap passes into these energies. Stiff modes rule the phonons' mean energy, so the Huang–Rhys factor is a lower bound. This isn't the light of a transition within Tm's own d or f shells, which wasn't calculated. The hole is taken from its band's edge, though by this method it first traps itself in this crystal, by 0.95 eV, which would lower the zero-phonon line by as much. In our tests in GaN, this method's emission peaks were 0.15 to 0.9 eV too low.", "At a charge of −1, but for the move of the conduction-band bottom to HSE06's, electrons are bound hardly more deeply than in the perfect crystal, if at all, and may lie on the host. So that charge isn't counted. Whether a charge more negative than 0 is stable isn't known, since that turns on an energy that this method can't give.", "These numbers aren't settled, and are only for information. With the Fermi level at the valence-band top, the formation energy came out at 11.70 eV at a charge of −1 and 18.51 eV at −2. Counted from the valence-band top, the runs put the level (0/−1) at 6.57 eV.", "O₂ is taken as no richer than at 1000 K and 1 bar, and all else is at 0 K. With the Fermi level less than 2.98 eV above the valence-band top its energy is below zero, so it would form until it had pushed the Fermi level back.", "Only the nearest neighbours are listed, so longer bonds may be left out. HSE06 often makes so wide a gap too narrow, by a few tenths of an eV or, in the widest, by over 2 eV, so levels may lie further from one edge or both than is given, and one just inside the true gap may be missed. The edges' error also passes into the formation energies of charged states, and of those with a shallow or localised carrier."]}, "run_times": {"this_property": ["Our DFT code, r²SCAN single point (30 atoms, 48 k-points): 14 s on 4 vCPUs (Intel Xeon 6975P-C).", "Our DFT code, HSE06 single point with band energies (30 atoms, 18 k-points, bands at 1 k-point): 97 s on 16 vCPUs (Intel Xeon).", "Our DFT code, r²SCAN single point with band energies (30 atoms, 75 k-points, bands at 4 k-points): 9 s on 16 vCPUs (Intel Xeon).", "Our DFT code, r²SCAN DFPT Γ-point phonons, permittivity and Born charges with their ground state (30 atoms, 48 k-points, further k-points of its own for the field's response): 2.6 min on 16 vCPUs (Intel Xeon).", "pydefect, finite-size charge corrections, 22 runs: 2 to 3 s each on 4 vCPUs (AMD EPYC), summing to 55 s.", "Its runs, timed or not, include those on the perfect crystal, and any on an element, but not those behind its hull of competing phases."]}}